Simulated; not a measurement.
{"formula": "BiNiIn2S6", "space_group": "P2_1/m", "property": "refractive index and optical absorption", "method": {"name": "r²SCAN+rVV10 by independent particles, moved to HSE06's gap, without excitons, local fields, phonons or spin–orbit coupling", "program": "dft", "known_error": "We have no test on magnets, and in our tests on 54 other crystals with direct gaps over 1.2 eV, it missed the refractive index measured below the gap by 3% on average."}, "notes": ["HSE06 can open a false gap in a magnetic chalcogenide, pnictide or intermetallic compound of V, Cr, Fe, Co or Ni that is really a metal, or make a real gap far too wide: in one of our tests three times the measured one.", "The onsets share the error of HSE06's gap. In our tests on 44 magnetic insulators of 3d metals, HSE06 missed the measured gap, mostly an edge of absorption, by 0.7 eV on average, and was usually too wide.", "The remaining notes are on the crystal's structure and ground state.", "r²SCAN's large moments can open a gap in a chalcogenide or pnictide of Fe, Co or Ni that is really a metal, as FeSe is, though a real gap may also be over twice as wide.", "r²SCAN+rVV10 can choose the wrong magnetic order, or give one to a crystal that really has none."], "caution": "Some of these results are doubtful; see the notes after them.", "values": {"refractive_index_at_long_wavelengths": 3.08, "electronic_permittivity": 9.48, "refractive_index_at_589_nm": 3.14, "refractive_index_at_589_nm_by_polarisation": {"nearly perpendicular to the ac plane": 2.89, "at 21° from a": 3.02, "at 46° from c": 3.49}, "birefringence_at_long_wavelengths": 0.64, "birefringence_at_589_nm": 0.6, "abbe_number": null, "onset_of_direct_absorption_at_1_per_μm_eV": 1.17, "onset_above_band_gap_eV": 0.05, "onset_of_direct_absorption_at_10_per_μm_eV": 1.31, "direct_absorption_at_589_nm_per_μm": 20, "efficiency_of_an_ideal_solar_cell_0.5_μm_thick_by_direct_absorption_percent": 31.6}, "structure": {"cell": {"a": 11.292, "b": 3.79, "c": 12.317, "beta": 115.08}, "sites": [["Bi", "2e", 0.1008, 0.25, 0.3925], ["Ni", "2e", 0.5872, 0.25, 0.893], ["In", "2e", 0.224, 0.25, 0.7743], ["In", "2e", 0.4626, 0.25, 0.3616], ["S", "2e", 0.3221, 0.25, 0.1301], ["S", "2e", 0.4296, 0.25, 0.7134], ["S", "2e", 0.654, 0.25, 0.5756], ["S", "2e", 0.6567, 0.25, 0.0849], ["S", "2e", 0.8676, 0.25, 0.3964], ["S", "2e", 0.9951, 0.25, 0.7742]], "relaxed_in": "r²SCAN+rVV10", "starting_structure": "a calculated one from the Open Quantum Materials Database"}, "ground_state": {"method": "r²SCAN+rVV10", "program": "dft", "energy_above_hull_meV_per_atom": 127, "magnetic_order": "antiferromagnetic"}, "notes_on_the_results": {"notes": ["Every transition is moved up by 0.76 eV, which makes the least direct gap 1.15 eV, as in HSE06. The band gap in HSE06 is 1.13 eV, and without phonons nothing is absorbed between the two.", "The transition across r²SCAN+rVV10's least direct gap is weak: its Kane energy 2|p|²/m is 0.01 eV, as a mean over polarisations. The first transition at that point whose mean Kane energy is 1 eV or more lies 2.69 eV higher.", "Some polarisation reaches 1 per μm at 1.16 eV, and at 1.54 eV all of them do, a spread of 0.38 eV. The first polarisation lies at 37° from c and the last at 5° from a, 78° apart.", "Up to 8 eV, the mean ε₂, smoothed by 0.1 eV, has peaks of 5.0 at 1.4 eV, 5.6 at 2.2 eV and 12 at 4.9 eV.", "Light of 589 nm lies above the direct gap, so the index there is the real part of a complex one, which we haven't tested and which can change fast with the wavelength. The mean index doesn't rise from 656 nm to 486, where it is 3.32 and 2.89, so it has no Abbe number.", "Sunlight (AM1.5G) offers 43.5 mA/cm² above the band gap of 1.13 eV, of which a film 500 nm thick on a mirror, with no reflection at its front, absorbs 41.1. With only the radiative loss of a perfect absorber with that gap, a film's efficiency would be 31.6%. That is as uncertain as the absorption near the edge.", "The shift exceeds the gap that it corrects, so the strength of the absorption near the edge is uncertain. Where that absorption is strong, the index is uncertain too, even at long wavelengths. In a magnet one shift for all transitions is crude, and those within an ion's own shell, which colour many such crystals, are missing. Local fields would lower the index and the absorption most for light polarised perpendicular to its layers. In our tests on four layered semiconductors, that index less the one within the layers was 0.2 to 0.6 too high, so a large birefringence may be half the real one, and a small one many times too small or of the wrong sign. If p, d or f levels of Bi form a band edge, spin–orbit coupling mixes them, which can brighten a weak or forbidden transition, though not one that parity forbids, and can shrink the spread between polarisations.", "The remaining notes are on the crystal's structure and ground state.", "The ground state's band edges weren't searched for again with spin–orbit coupling, so its gap with that may be too wide."]}, "run_times": {"this_property": ["HSE06 single point with band energies (40 atoms, 8 k-points, bands at 6 k-points, spin-polarised): 1.7 min on 32 vCPUs (AMD EPYC).", "r²SCAN+rVV10 single point with independent-particle optics (40 atoms, 45 k-points, 385 bands, k·p interpolation between the k-points, spin-polarised): 5.6 min on 16 vCPUs (AMD EPYC).", "r²SCAN+rVV10 single point with independent-particle optics (40 atoms, 45 k-points, 1 k-point for the optics, 69 empty bands, spin-polarised): 3.1 min on 16 vCPUs (AMD EPYC).", "Together these used 3.2 vCPU-hours."]}}